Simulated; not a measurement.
{"formula": "CaPt3P", "space_group": "P4mm", "property": "optical response and colour of a metal", "method": {"name": "r²SCAN", "program": "dft", "known_error": "In our tests on 21 metals, its reflectance near 633 nm missed the measured one by 4 percentage points in the median, but by 19 to 28 in copper, TiN and AuAl₂, and in an earlier test by 38 in VN."}, "notes": ["The spectrum is that of independent particles, without local fields or spin–orbit coupling. The free electrons' damping isn't calculated, but taken as 0.1 eV. The transitions between bands are smeared by 0.1 eV, and their lifetimes, which would smooth peaks and dips, are left out.", "A reflectance is a flat surface's at normal incidence, and the colour is that of its mirror reflection in daylight. They and ε are means over polarisations. The film is free-standing and has that mean ε, and the sunlight is AM1.5G. The sphere is far smaller than the wavelength, and a value for a range is a mean over photon energy.", "The lowest plasmon is taken as the first energy at which ε₁ rises through zero with an ε₂ under 2, or under 5 if that zero is sharp. The strongest peak of energy loss can lie far higher. Over 8 eV ε₁ often grazes zero, so the plasmon can be many eV wide, and another zero could have counted. Its energy hasn't been tested against measurement."], "structure": {"cell": {"a": 4.013, "c": 5.423}, "sites": [["Ca", "1a", 0, 0, 0], ["Pt", "1b", 0.5, 0.5, 0.1406], ["Pt", "2c", 0.5, 0, 0.5049], ["P", "1b", 0.5, 0.5, 0.7335]], "relaxed_in": "r²SCAN", "starting_structure": "a calculated one, made by putting other elements into a structure from the Materials Project or the Crystallography Open Database and relaxing it with the learned potential PET-OMat"}, "values": {"unscreened_plasma_energy_of_free_electrons_eV": 4.97, "least_unscreened_plasma_energy_over_polarisations_eV": 4.26, "polarisation_of_plasmon_and_onset": "along c", "lowest_plasmon_eV": 14.53, "interband_onset_eV": null, "reflectance_percent": {"450 nm": 56, "550 nm": 57, "633 nm": 63, "650 nm": 66}, "permittivity_at_633_nm": {"ε1": -8.8, "ε2": 21}, "interband_ε2": {"0.5 eV": 23, "0.75 eV": 22, "1 eV": 20, "1.25 eV": 25, "1.5 eV": 34, "2 eV": 19, "3 eV": 11, "5 eV": 5.8}, "plasmonic_quality_−ε1/ε2_at_633_nm": 0.43, "colour_CIELAB": {"L*": 81, "a*": 3, "b*": 2, "C*": 3}, "sunlight_absorbed_by_an_opaque_piece_percent": 40, "daylight_through_a_10_nm_film_percent": 24, "width_of_hyperbolic_range_eV": 0.0, "absorption_of_a_small_sphere_in_water_um2_per_um3": {"400 to 700 nm": 17, "700 to 1350 nm": 4.2}, "mean_interband_ε2_from_800_to_2500_nm": 24}, "ground_state": {"method": "r²SCAN", "program": "dft", "energy_above_hull_meV_per_atom": 0, "magnetic_order": "none"}, "notes_on_the_results": {"notes": ["The free electrons' plasma energy is 4.97 eV (4.3 across c and 6.2 along c). The plasmon is given for light polarised along c, where the crystal conducts best. That polarisation's ε₁ first rises through zero at 4.53 eV, but with an ε₂ of 5.6 that is too damped to count as a plasmon. The lowest zero that is sharp, or has little loss, is the plasmon at 14.53 eV.", "Up to 8 eV, the mean ε₂ of the transitions between bands has a local peak of 37 at 1.6 eV. For light polarised along c, the ε₂ of the transitions between bands is already over 1 at 0.3 eV, the lowest energy that is looked at, so no onset is given. A clear window, in which it stays under 1 just above the plasmon, is looked for only where the plasmon lies under 5 eV.", "At 633 nm, depending on the polarisation, it reflects 65% across c and 60% along c, a contrast of 5 points.", "The absorption of a small sphere of it in water has no strong, clear peak between 0.5 and 5 eV, but rises to 65 μm² per μm³ by 5 eV. The sphere's plasmon needs ε₁ near −3.5 and a small ε₂.", "From 0.81 eV to 1.68 eV, ε₁ is negative for one polarisation and positive for another, and that is the widest of several such stretches. But to count as hyperbolic it has to be larger in size than ε₂ in both, and no such range is 0.05 eV wide. Within that stretch it comes nearest at 1.09 eV, where ε is 13 + 24i across c and −12 + 22i along c."]}, "run_times": {"this_property": ["r²SCAN single point with independent-particle optics (5 atoms, 640 k-points, 320-point k-mesh for the optics, 83 bands, k·p interpolation between the k-points): 50 s on 4 vCPUs (AMD EPYC)."]}}